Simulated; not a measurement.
{"formula": "Ag3AuTe2", "space_group": "I4_132", "property": "Bader charges", "method": {"name": "r²SCAN, with Bader's analysis of the density", "program": "our DFT code", "known_error": "In our tests on over 100 crystals, our DFT code's and VASP's mean charges of an element differed by 0.01 e in the median, and by about 0.3 e at most, in perchlorates, where our DFT code's match a calculation with all the electrons."}, "notes": ["A Bader charge is not an oxidation state: in a salt it's usually smaller, and in an alloy it also counts how the atoms share the space.", "Our own script averages the atoms' charges, and gives any maximum of the density on a bond between two like atoms of a non-metal or metalloid to those atoms.", "The values leave out spin–orbit coupling.", "The remaining notes are on the crystal's structure and ground state.", "The ground state's band edges weren't searched for again with spin–orbit coupling, so its gap with that may be too wide. The ground state's two gaps alone don't show whether spin–orbit coupling has inverted the bands.", "r²SCAN puts Cu's and Ag's filled d levels too high, so such a compound's gap is typically 0.6 to 1.1 eV too narrow, and can close."], "caution": "The crystal's structure or ground state is in some doubt; see the notes after the results.", "values": {"mean_charges_e": {"Ag": 0.24, "Au": -0.28, "Te": -0.22}, "mean_basin_volumes_Å3": {"Ag": 19.7, "Au": 23.2, "Te": 30.6}}, "structure": {"cell": {"a": 10.468}, "sites": [["Ag", "24f", 0.3569, 0, 0.25], ["Au", "8a", 0.125, 0.125, 0.125], ["Te", "16e", 0.2705, 0.2705, 0.2705]], "relaxed_in": "r²SCAN", "starting_structure": "a measured one from the Crystallography Open Database"}, "ground_state": {"method": "r²SCAN", "program": "our DFT code", "energy_above_hull_meV_per_atom": 1, "magnetic_order": "none"}, "notes_on_the_results": {"notes": ["The remaining notes are on the crystal's structure and ground state.", "Learned potentials relaxed some other structures of this formula and put them higher, and DFT didn't calculate them, so one may still be lower."]}, "run_times": {"this_property": ["Our DFT code, r²SCAN single point with Bader charges (24 atoms, 4×4×4 k-mesh): 63 s on 4 vCPUs (AMD EPYC)."]}}